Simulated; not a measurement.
{"formula": "YBi3Cr4O12", "space_group": "Pm", "property": "infrared spectrum", "method": {"name": "r²SCAN+U (U = 1 eV on Cr), from the harmonic vibrations at Γ and the Born charges, with those charges from Berry phases, and with the electronic permittivity in HSE06", "program": "dft", "known_error": "In our tests of r²SCAN on 200 measured infrared and Raman lines of 41 crystals, half of the frequencies were within 1.6% and nine in ten within 7%, soft ones worst, but no intensity was compared with a measurement; none of those tests was on a magnet."}, "notes": ["In our tests HSE06's electronic permittivity was 5% below the measured one in MnO, and 7 to 25% below PBEsol+U's in four oxides.", "By symmetry, the optical modes are 32A′ + 25A″, seen in both Raman and infrared spectra.", "Only a few kinds of bond are examined in naming a mode's motion, so it may also stretch others.", "The lines are at their harmonic, transverse frequencies. Stability away from Γ wasn't calculated. Intensities are areas, averaged over directions and for a mole of the formula as it's written. A relative one has the largest as 100. Brackets give the direction of the field that is absorbed. Only the main shares of the kinetic energy are given.", "r²SCAN can greatly overstate the polar distortion of a salt of Pb or Bi, and the frequencies and the static permittivity may then be well off.", "The values leave out spin–orbit coupling.", "The remaining notes are on the crystal's structure and ground state.", "In our tests on oxides, the gap in r²SCAN with a U missed measured ones by 0.5 eV on average, and was about as often too wide as too narrow.", "With spin–orbit coupling a gap in r²SCAN+U is usually too narrow, so it needn't be nearer the real one than the gap without.", "r²SCAN+U can choose the wrong magnetic order, or give one to a crystal that really has none."], "caution": "Some of these results are doubtful; see the notes after them.", "structure": {"cell": {"a": 5.367, "b": 7.697, "c": 5.566, "beta": 90.03}, "sites": [["Y", "1a", -0.0003, 0, 0.0013], ["Bi", "1a", 0.4752, 0, 0.5101], ["Bi", "1b", 0.4964, 0.5, 0.6098], ["Bi", "1b", 0.9783, 0.5, 0.1077], ["Cr", "2c", 0.4846, 0.2467, 0.063], ["Cr", "2c", 0.9847, 0.2476, 0.5616], ["O", "1a", 0.5868, 0, 0.0862], ["O", "1a", 0.8948, 0, 0.5967], ["O", "1b", 0.076, 0.5, 0.538], ["O", "1b", 0.3952, 0.5, 0.0406], ["O", "2c", 0.1788, 0.1987, 0.2603], ["O", "2c", 0.2771, 0.1983, 0.7732], ["O", "2c", 0.6796, 0.292, 0.3636], ["O", "2c", 0.7885, 0.2893, 0.8621]], "relaxed_in": "r²SCAN+U (U = 1 eV on Cr)", "starting_structure": "a guess, made by putting other elements into another crystal's structure, and relaxing or resizing it with learned potentials"}, "values": {"infrared_active_lines": 57, "strongest_line_cm-1": 425, "its_intensity_km_per_mol": 1716, "total_intensity_km_per_mol": 21734, "highest_polar_longitudinal_frequency_cm-1": 681, "lines": [{"frequency_cm-1": 63, "symmetry": "A″ (∥ b)", "relative_intensity": 4, "raman_active": true, "kinetic_energy": "Bi 94%"}, {"frequency_cm-1": 78, "symmetry": "A″ (∥ b)", "relative_intensity": 50, "raman_active": true, "kinetic_energy": "Bi 52%, O 26%"}, {"frequency_cm-1": 79, "symmetry": "A′ (⊥ b)", "relative_intensity": 0, "raman_active": true, "kinetic_energy": "Bi 94%"}, {"frequency_cm-1": 82, "symmetry": "A′ (⊥ b)", "relative_intensity": 4, "raman_active": true, "kinetic_energy": "Bi 92%"}, {"frequency_cm-1": 99, "symmetry": "A′ (⊥ b)", "relative_intensity": 8, "raman_active": true, "kinetic_energy": "Bi 83%"}, {"frequency_cm-1": 104, "symmetry": "A′ (⊥ b)", "relative_intensity": 1, "raman_active": true, "kinetic_energy": "Bi 92%"}, {"frequency_cm-1": 109, "symmetry": "A′ (⊥ b)", "relative_intensity": 51, "raman_active": true, "kinetic_energy": "Bi 52%, O 27%"}, {"frequency_cm-1": 124, "symmetry": "A″ (∥ b)", "relative_intensity": 40, "raman_active": true, "kinetic_energy": "Bi 58%, O 25%"}, {"frequency_cm-1": 126, "symmetry": "A′ (⊥ b)", "relative_intensity": 56, "raman_active": true, "kinetic_energy": "Bi 47%, O 24%, Cr 20%"}, {"frequency_cm-1": 153, "symmetry": "A″ (∥ b)", "relative_intensity": 5, "raman_active": true, "kinetic_energy": "O 37%, Cr 22%, Bi 21%"}, {"frequency_cm-1": 161, "symmetry": "A′ (⊥ b)", "relative_intensity": 51, "raman_active": true, "kinetic_energy": "Y 63%, O 25%"}, {"frequency_cm-1": 180, "symmetry": "A′ (⊥ b)", "relative_intensity": 43, "raman_active": true, "kinetic_energy": "Y 58%, O 27%"}, {"frequency_cm-1": 182, "symmetry": "A″ (∥ b)", "relative_intensity": 14, "raman_active": true, "kinetic_energy": "Y 40%, O 30%, Cr 25%"}, {"frequency_cm-1": 198, "symmetry": "A″ (∥ b)", "relative_intensity": 3, "raman_active": true, "kinetic_energy": "Cr 66%, O 29%"}, {"frequency_cm-1": 211, "symmetry": "A″ (∥ b)", "relative_intensity": 0, "raman_active": true, "kinetic_energy": "O 97%"}, {"frequency_cm-1": 229, "symmetry": "A′ (⊥ b)", "relative_intensity": 1, "raman_active": true, "kinetic_energy": "O 83%"}, {"frequency_cm-1": 249, "symmetry": "A″ (∥ b)", "relative_intensity": 0, "raman_active": true, "kinetic_energy": "Cr 83%, O 17%"}, {"frequency_cm-1": 255, "symmetry": "A′ (⊥ b)", "relative_intensity": 0, "raman_active": true, "kinetic_energy": "O 96%"}, {"frequency_cm-1": 264, "symmetry": "A′ (⊥ b)", "relative_intensity": 3, "raman_active": true, "kinetic_energy": "O 56%, Cr 43%"}, {"frequency_cm-1": 266, "symmetry": "A′ (⊥ b)", "relative_intensity": 3, "raman_active": true, "kinetic_energy": "O 77%"}, {"frequency_cm-1": 279, "symmetry": "A″ (∥ b)", "relative_intensity": 7, "raman_active": true, "kinetic_energy": "O 90%"}, {"frequency_cm-1": 290, "symmetry": "A″ (∥ b)", "relative_intensity": 2, "raman_active": true, "kinetic_energy": "O 79%, Cr 20%"}, {"frequency_cm-1": 296, "symmetry": "A′ (⊥ b)", "relative_intensity": 14, "raman_active": true, "kinetic_energy": "O 85%"}, {"frequency_cm-1": 299, "symmetry": "A′ (⊥ b)", "relative_intensity": 27, "raman_active": true, "kinetic_energy": "O 69%, Cr 27%"}, {"frequency_cm-1": 312, "symmetry": "A′ (⊥ b)", "relative_intensity": 6, "raman_active": true, "kinetic_energy": "O 57%, Cr 37%"}, {"frequency_cm-1": 326, "symmetry": "A″ (∥ b)", "relative_intensity": 62, "raman_active": true, "kinetic_energy": "O 50%, Cr 48%"}, {"frequency_cm-1": 326, "symmetry": "A′ (⊥ b)", "relative_intensity": 4, "raman_active": true, "kinetic_energy": "O 98%"}, {"frequency_cm-1": 335, "symmetry": "A′ (⊥ b)", "relative_intensity": 68, "raman_active": true, "kinetic_energy": "O 77%, Cr 22%"}, {"frequency_cm-1": 350, "symmetry": "A″ (∥ b)", "relative_intensity": 4, "raman_active": true, "kinetic_energy": "Cr 95%"}, {"frequency_cm-1": 352, "symmetry": "A′ (⊥ b)", "relative_intensity": 54, "raman_active": true, "kinetic_energy": "O 50%, Cr 45%"}, {"frequency_cm-1": 356, "symmetry": "A′ (⊥ b)", "relative_intensity": 8, "raman_active": true, "kinetic_energy": "Cr 60%, O 39%"}, {"frequency_cm-1": 356, "symmetry": "A′ (⊥ b)", "relative_intensity": 13, "raman_active": true, "kinetic_energy": "O 56%, Cr 38%"}, {"frequency_cm-1": 359, "symmetry": "A″ (∥ b)", "relative_intensity": 0, "raman_active": true, "kinetic_energy": "Cr 90%"}, {"frequency_cm-1": 369, "symmetry": "A″ (∥ b)", "relative_intensity": 0, "raman_active": true, "kinetic_energy": "O 90%"}, {"frequency_cm-1": 374, "symmetry": "A′ (⊥ b)", "relative_intensity": 7, "raman_active": true, "kinetic_energy": "Cr 59%, O 37%"}, {"frequency_cm-1": 385, "symmetry": "A″ (∥ b)", "relative_intensity": 0, "raman_active": true, "kinetic_energy": "O 73%, Cr 26%"}, {"frequency_cm-1": 400, "symmetry": "A′ (⊥ b)", "relative_intensity": 11, "raman_active": true, "kinetic_energy": "O 79%, Cr 21%"}, {"frequency_cm-1": 408, "symmetry": "A″ (∥ b)", "relative_intensity": 57, "raman_active": true, "kinetic_energy": "O 84%, Cr 15%"}, {"frequency_cm-1": 409, "symmetry": "A′ (⊥ b)", "relative_intensity": 85, "raman_active": true, "kinetic_energy": "O 82%, Cr 18%"}, {"frequency_cm-1": 422, "symmetry": "A″ (∥ b)", "relative_intensity": 39, "raman_active": true, "kinetic_energy": "O 91%"}, {"frequency_cm-1": 425, "symmetry": "A′ (⊥ b)", "relative_intensity": 100, "raman_active": true, "kinetic_energy": "O 80%, Cr 19%"}, {"frequency_cm-1": 442, "symmetry": "A′ (⊥ b)", "relative_intensity": 29, "raman_active": true, "kinetic_energy": "O 81%, Cr 19%"}, {"frequency_cm-1": 472, "symmetry": "A′ (⊥ b)", "relative_intensity": 2, "raman_active": true, "kinetic_energy": "O 95%"}, {"frequency_cm-1": 493, "symmetry": "A″ (∥ b)", "relative_intensity": 3, "raman_active": true, "kinetic_energy": "O 87%", "motion": "stretches Cr–O"}, {"frequency_cm-1": 497, "symmetry": "A′ (⊥ b)", "relative_intensity": 40, "raman_active": true, "kinetic_energy": "O 97%"}, {"frequency_cm-1": 504, "symmetry": "A′ (⊥ b)", "relative_intensity": 74, "raman_active": true, "kinetic_energy": "O 91%", "motion": "stretches Cr–O"}, {"frequency_cm-1": 505, "symmetry": "A″ (∥ b)", "relative_intensity": 0, "raman_active": true, "kinetic_energy": "O 86%", "motion": "stretches Cr–O"}, {"frequency_cm-1": 512, "symmetry": "A″ (∥ b)", "relative_intensity": 15, "raman_active": true, "kinetic_energy": "O 90%", "motion": "stretches Cr–O"}, {"frequency_cm-1": 519, "symmetry": "A″ (∥ b)", "relative_intensity": 85, "raman_active": true, "kinetic_energy": "O 89%", "motion": "stretches Cr–O"}, {"frequency_cm-1": 525, "symmetry": "A′ (⊥ b)", "relative_intensity": 64, "raman_active": true, "kinetic_energy": "O 93%", "motion": "stretches Cr–O"}, {"frequency_cm-1": 531, "symmetry": "A′ (⊥ b)", "relative_intensity": 25, "raman_active": true, "kinetic_energy": "O 75%, Cr 25%"}, {"frequency_cm-1": 534, "symmetry": "A″ (∥ b)", "relative_intensity": 8, "raman_active": true, "kinetic_energy": "O 99%", "motion": "stretches Cr–O"}, {"frequency_cm-1": 537, "symmetry": "A′ (⊥ b)", "relative_intensity": 3, "raman_active": true, "kinetic_energy": "O 100%", "motion": "stretches Cr–O"}, {"frequency_cm-1": 552, "symmetry": "A″ (∥ b)", "relative_intensity": 0, "raman_active": true, "kinetic_energy": "O 97%", "motion": "stretches Cr–O"}, {"frequency_cm-1": 642, "symmetry": "A″ (∥ b)", "relative_intensity": 8, "raman_active": true, "kinetic_energy": "O 98%", "motion": "stretches Cr–O"}, {"frequency_cm-1": 655, "symmetry": "A′ (⊥ b)", "relative_intensity": 0, "raman_active": true, "kinetic_energy": "O 100%", "motion": "stretches Cr–O"}, {"frequency_cm-1": 678, "symmetry": "A″ (∥ b)", "relative_intensity": 0, "raman_active": true, "kinetic_energy": "O 100%", "motion": "stretches Cr–O"}]}, "ground_state": {"method": "r²SCAN+U", "program": "dft", "energy_above_hull_meV_per_atom": 19, "magnetic_order": "antiferromagnetic"}, "notes_on_the_results": {"notes": ["The second strongest line, at 519 cm⁻¹, is 85% as strong as the strongest, so a small error could make them change places.", "The Born charges, as means over directions and each element's atoms, are 4.14 for Y, 5.05 for Bi, 3.47 for Cr and −2.76 for O. A line's dipole needn't follow from the mean Born charges, since their principal values run from −3.39 to −1.55 for O."]}, "run_times": {"this_property": ["r²SCAN+U finite-difference Γ-point phonons with their ground state (20 atoms, 72 k-points, spin-polarised): 12 min on 16 vCPUs (AMD EPYC).", "r²SCAN+U single point with Berry-phase polarisation, 69 runs (20 atoms, 144 k-points, spin-polarised): 19 s to 2.5 min each on 16 vCPUs, summing to 64 min.", "HSE06 single point (20 atoms, 24 k-points, spin-polarised): 77 s on 16 vCPUs (Intel Xeon).", "HSE06 DFPT permittivity and Born charges with their ground state (20 atoms, 24 k-points, further k-points of its own for the field's response, spin-polarised): 13 min on 32 vCPUs (Intel Xeon).", "Together these used 27 vCPU-hours."]}}